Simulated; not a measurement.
{"formula": "La2NTe", "space_group": "Cccm", "property": "refractive index and optical absorption", "method": {"name": "r²SCAN+rVV10 by independent particles, moved to HSE06's gap, without excitons, local fields, phonons or spin–orbit coupling", "program": "dft", "known_error": "We have no test on magnets, and in our tests on 54 other crystals with direct gaps over 1.2 eV, it missed the refractive index measured below the gap by 3% on average."}, "notes": ["In a magnet one shift for all transitions is crude, and those within an ion's own shell, which colour many such crystals, are missing. If p, d or f levels of Te form a band edge, spin–orbit coupling mixes them, which can brighten a weak or forbidden transition, though not one that parity forbids, and can shrink the spread between polarisations. r²SCAN+rVV10 misplaces the f levels of La, so the transitions from or to them are unreliable.", "Spin–orbit coupling, which is left out, may change the gap and this spectrum.", "The onsets share the error of HSE06's gap. We have no test on such magnets, and in our tests on 44 magnetic insulators of 3d metals HSE06 missed the measured gap by 0.7 eV on average.", "The remaining notes are on the crystal's structure and ground state.", "r²SCAN+rVV10 can choose the wrong magnetic order, or give one to a crystal that really has none."], "caution": "Some of these results are doubtful; see the notes after them.", "values": {"refractive_index_at_long_wavelengths": 3.23, "electronic_permittivity": 10.5, "refractive_index_at_589_nm": 3.11, "refractive_index_at_589_nm_by_polarisation": {"along a": 3.13, "along b": 3.08, "along c": 3.15}, "birefringence_at_long_wavelengths": 0.019, "birefringence_at_589_nm": 0.069, "abbe_number": null, "onset_of_direct_absorption_at_1_per_μm_eV": 0.7, "onset_above_band_gap_eV": 0.28, "onset_of_direct_absorption_at_10_per_μm_eV": 1.29, "direct_absorption_at_589_nm_per_μm": 13, "efficiency_of_an_ideal_solar_cell_0.5_μm_thick_by_direct_absorption_percent": 8.8}, "structure": {"cell": {"a": 5.759, "b": 13.23, "c": 5.953}, "sites": [["La", "8l", 0.2154, 0.9022, 0], ["N", "4a", 0, 0, 0.25], ["Te", "4e", 0.25, 0.25, 0]], "relaxed_in": "r²SCAN+rVV10", "starting_structure": "a calculated one from the Alexandria database"}, "ground_state": {"method": "r²SCAN+rVV10", "program": "dft", "energy_above_hull_meV_per_atom": 24, "magnetic_order": "antiferromagnetic"}, "notes_on_the_results": {"notes": ["Every transition is moved up by 0.11 eV, which makes the least direct gap 0.63 eV, as in HSE06. The band gap in HSE06 is 0.42 eV, and without phonons nothing is absorbed between the two.", "The transition across r²SCAN+rVV10's least direct gap is weak: its Kane energy 2|p|²/m is 0.48 eV, as a mean over polarisations (0.00 along a, 0.00 along b and 1.4 along c). The first transition at that point whose mean Kane energy is 1 eV or more lies 1.12 eV higher.", "Some polarisation reaches 1 per μm at 0.64 eV, and at 1.05 eV all of them do, a spread of 0.41 eV. By axis, it is first reached at 0.86 eV along a, 0.89 eV along b and 0.64 eV along c. In between, the strongest absorption falls back to 1.4 per μm, at 0.88 eV.", "Up to 8 eV, the mean ε₂, smoothed by 0.1 eV, has peaks of 6.7 at 1.4 eV and 11 at 4.9 eV.", "Light of 589 nm lies above the direct gap, so the index there is the real part of a complex one, which we haven't tested and which can change fast with the wavelength. The mean index rises by 0.2262 from 656 to 486 nm, for an Abbe number of 9.3, which doesn't count, since the crystal absorbs at or near those wavelengths.", "Sunlight (AM1.5G) offers 66.8 mA/cm² above the band gap of 0.42 eV, of which a film 500 nm thick on a mirror, with no reflection at its front, absorbs 57.1 by direct transitions. With only the radiative loss of a perfect absorber with that gap, a film's efficiency would be 8.8%.", "The remaining notes are on the crystal's structure and ground state.", "The crystal lies 24 meV per atom above another structure of this formula, one built by analogy with a form of La₂BiN, in space group P4/nmm.", "In r²SCAN+rVV10, a gap as narrow as this crystal's is often half the real one, or less."]}, "run_times": {"this_property": ["HSE06 single point with band energies, 2 runs (16 atoms, 18 k-points, spin-polarised): 42 s (bands at 4 k-points) and 44 s (bands at 7 k-points) on 16 vCPUs (AMD EPYC).", "r²SCAN+rVV10 single point with independent-particle optics (16 atoms, 210 k-points, 105-point k-mesh for the optics, 263 bands, k·p interpolation between the k-points, spin-polarised): 2.2 min on 16 vCPUs (AMD EPYC).", "r²SCAN+rVV10 single point with independent-particle optics (16 atoms, 210 k-points, 1 k-point for the optics, 121 empty bands, spin-polarised): 65 s on 16 vCPUs (AMD EPYC).", "Together these used 75 vCPU-minutes."]}}